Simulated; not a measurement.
{"formula": "CuGaTeS", "space_group": "Cc", "property": "large polarons", "method": {"name": "r²SCAN, by Fröhlich's model and Feynman's solution of it, from the band masses, the Born charges and the vibrations at Γ", "program": "dft", "known_error": "In our tests on six simple semiconductors and halides, the electrons' coupling lay within 20% of the value that follows from measurements in five (listed by Devreese, arXiv:cond-mat/0004497) and was half of it in CuCl (whose measured phonon we took from memory), and holes, edges of d or f bands and compounds of Pb, Bi or Po weren't tested."}, "notes": ["Spin–orbit coupling is left out. Where an edge is made of the levels of Te, other than s levels, it can change that carrier's mass severalfold, and the other values change with the mass.", "Masses are in electron masses, at the polar phonons' energy from each band edge, and α is the Fröhlich coupling. The model leaves out short-range forces, which can trap a carrier whatever its α.", "The remaining notes are on the crystal's structure and ground state.", "r²SCAN puts Cu's and Ag's filled d levels too high, so such a compound's gap is typically 0.6 to 1.1 eV too narrow, and can close."], "caution": "Some of these results are doubtful; see the notes after them.", "structure": {"cell": {"a": 8.021, "b": 8.025, "c": 6.854, "beta": 124.91}, "sites": [["Cu", "4a", 0, 0.1517, 0], ["Ga", "4a", 0.0433, 0.3916, 0.4996], ["Te", "4a", 0.1456, 0.1189, 0.7502], ["S", "4a", 0.1524, 0.3752, 0.2495]], "relaxed_in": "r²SCAN", "starting_structure": "a calculated one from the Open Quantum Materials Database"}, "values": {"electron_frohlich_coupling": 0.152, "electron_polaron_binding_meV": 5.0, "electron_polaron_mass_m_e": 0.13, "hole_frohlich_coupling": 0.283, "hole_polaron_binding_meV": 9.5, "hole_polaron_mass_m_e": 0.43, "mean_longitudinal_polar_phonon_meV": 33}, "ground_state": {"method": "r²SCAN", "program": "dft", "energy_above_hull_meV_per_atom": 40, "magnetic_order": "none"}, "notes_on_the_results": {"notes": ["ε∞ is 9.73 and ε₀ is 12.2, and 1/ε∞ − 1/ε₀, as a mean over directions, is 0.0209. The longitudinal polar modes that screen most lie between 20 and 42 meV.", "Electrons, at Γ: the conductivity mass is 0.13, and α uses ⟨√m⟩² = 0.12. Summed over the polar modes, α is 0.15, and with a mean phonon of 33 meV the length √(ħ/2mω) is 30.6 Å. The polaron is bound by 5.0 meV, and its mass is 0.13.", "Holes, at Γ: the conductivity mass is 0.40, and α uses ⟨√m⟩² = 0.45. Summed over the polar modes, α is 0.28, and with a mean phonon of 33 meV the length √(ħ/2mω) is 15.9 Å. The polaron is bound by 9.5 meV, and its mass is 0.43. With the band's anisotropy, the coupling adds to the polaron's mass, to first order, as α = 0.39 would in a round band. By direction and band, the masses run from about 0.13 to 1.3 or more, so one mass stands for them only roughly.", "Each band within 0.12 eV of an edge is calculated out to 0.4 Å⁻¹ from it, and interpolated smoothly between the calculated directions. The conductivity mass is from the carriers' mean squared speed in those bands, by Boltzmann's weights. Their kT is set to two fifths of the phonons' energy, so that a parabolic band's current would be carried at that energy.", "For the coupling and the range of masses, a band is taken as a parabola in each direction, which understates α and the polaron's mass where it flattens further out. Where it doesn't reach the phonons' energy, the parabola is fitted where it comes nearest to that, and is rough. In the coupling, a split-off band counts by its Boltzmann factor at 300 K, or is left out if it's over 0.04 eV away and flat in some direction. A polaron's mass is the conductivity mass times the factor that Feynman's whole solution gives for the ellipsoid that best fits its band.", "With so narrow a calculated gap, ε∞ and a light band's mass can be far off, and the polarons' values with them."]}, "run_times": {"this_property": ["r²SCAN DFPT Γ-point phonons, permittivity and Born charges with their ground state (8 atoms, 128 k-points, further k-points of its own for the field's response): 3.0 min on 16 vCPUs (AMD EPYC).", "r²SCAN single point with band energies, 2 runs (8 atoms, 128 k-points): 16 s (bands at 11 k-points) and 32 s (bands at 105 k-points) on 4 vCPUs (AMD EPYC).", "Together these used 51 vCPU-minutes."]}}